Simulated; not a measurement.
{"step": "BHN(C(CH3)(NCH3))(CH3)* → Me-amd* + BH*", "abbreviations": {"Me-amd": "N,N'-dimethylacetamidinate, C4H9N2"}, "face": "Ru(0001)", "about": "Part of a network of reactions for the thermal atomic layer deposition of Ru on itself. The slab was cut from the crystal at rev-vdW-DF2's lattice (a = 2.711, c = 4.276 Å), and is 6.4 Å thick, with its lowest 50% of atoms held. In rev-vdW-DF2's tests of this slab with Cl, CO and an adatom, a finer k-mesh than the energies' moved an energy of adsorption by up to 0.01 eV (0.5%), a wider cell (where the site was the same) by 0.01 eV (0.6%), and more held layers by 0.07 eV (3.3%), where the percentages are of those energies' mean size.", "method": "Plane-wave PAW DFT in our DFT code. rev-vdW-DF2 made the structures and vibrations, from starts that learned potentials proposed, and r²SCAN+rVV10, optB88-vdW and RPBE are single points on those structures. optB88-vdW is close kin to rev-vdW-DF2, so their agreement shows little, and RPBE has no dispersion, so it binds large fragments too weakly. A star marks what is adsorbed. Each fragment is alone in its cell on a clean face, where a film that grows is crowded and rough. Energies are electronic, with no zero-point energy unless they say so. The slab is Ru64, with its lowest 32 atoms held, in a cell of 1.02 nm² by 25 Å, with a dipole correction. Its k-mesh is 2×2 shifted for structures and 3×3 shifted for energies, which are extrapolated from a Gaussian smearing of 0.2 eV. Each energy had a search for lower electronic states. rev-vdW-DF2's also tested for a magnet, and the other methods have spin only where it found one. Wavenumbers are with the slab held still, so by the reduced mass the stretch of a bond to one of its atoms is too low, by up to about half where that atom is much the lighter. Reactants and products are each at their lowest found, and apart, from runs that aren't among those timed here. Atoms count as bonded within 1.22 times the sum of their covalent radii plus 0.1 Å, and hollows of different stacking aren't told apart.", "search": "The learned potential PET-MAD began 18 scans and 40 guesses with the bonds half made, and refined the lowest, which it also tried at 24 other places. Another learned potential climbed from 32 copies of the lowest tops. DFT tried 2 of the lowest paths, and a lower one may exist. Moves between sites and conformers are taken to be faster than the step. One calculator jumped between all these structures, which is the likely cause of any warning on its trajectory's energy.", "known_errors": ["Against 15 barriers of small molecules on Ru, Rh, Ir and NiAl, derived from measurements (three are those of functionals that match molecular beams, one of them RPBE), the mean absolute error was 0.41 eV (46% of the mean size) in rev-vdW-DF2, 0.50 (55%) in r²SCAN+rVV10, 0.35 (39%) in optB88-vdW and 0.16 (18%) in RPBE. On average rev-vdW-DF2 put the 7 from the gas 0.56 eV (77%) too low, the 5 splittings on the surface 0.29 eV (31%) too low and the 3 recombinations 0.28 eV (22%) too high. In rev-vdW-DF2, 29 differences between them of over 0.2 eV (0.87 on average) were 58% off, and 86% had the right sign. So rev-vdW-DF2 missed our pass mark (0.2 eV and 25%, with differences under 50% off and 85% right in sign). RPBE met it. Trends between faces are barely tested. No measured case had a halogen, a precursor or a large ligand, or was on Mo or a silicide.", "A random 162 steps were searched again on PET-MAD alone, about three times as hard and from another seed. In rev-vdW-DF2 its top was over 0.1 eV lower (about 14% of a typical barrier) in 24, and that much higher in 11. Only 10 of the lower ones were converged saddles that lead to the products, and those were at most 0.5 eV lower.", "As a test of the program alone, VASP made r²SCAN+rVV10 single points on the same structures for 1099 steps of smaller fragments without spin. Its barriers differed from our DFT code's by a mean 0.004 eV (0.6% of their mean size), and by at most 0.03."], "outcome": "The top is a saddle that was converged on DFT's forces, with a negative curvature along its mode. DFT relaxations from its two sides gave the structures before and after it. Those could stop at 0.05 eV/Å, so either may be a shelf and no true minimum.", "top_above_the_reactants_eV": {"rev-vdW-DF2": 1.11, "r²SCAN+rVV10": 1.13, "optB88-vdW": 1.0, "RPBE": 0.83, "range": "0.30 eV, 29% of their mean size (0.13 eV without RPBE)"}, "reaction_energy_eV": {"rev-vdW-DF2": 0.7, "r²SCAN+rVV10": 0.65, "optB88-vdW": 0.59, "RPBE": 0.45, "range": "0.25 eV, 42% of their mean size (0.11 eV without RPBE)", "signs": "agree"}, "rates": {"about": "By transition-state theory, at kT/h over the highest in free energy of the top and the two sides, with no tunnelling, diffusion or count of equivalent paths. Where two fragments meet, a constant is per site, and is to be multiplied by both coverages. The adsorbate's atoms vibrate harmonically on a rigid slab, with imaginary modes and those under 50 cm⁻¹ raised to that, which understates the entropy of what is loosely bound.", "°C": [200, 300, 400], "forward": {"rev-vdW-DF2_zero_point_change_to_the_top_eV": -0.03, "rev-vdW-DF2_prefactor_over_the_top_at_300_°C_per_s": "1.3e+14", "log10_rate_constant_per_s": {"rev-vdW-DF2": [2.5, 4.6, 6.1], "r²SCAN+rVV10": [2.3, 4.4, 6.0], "optB88-vdW": [3.7, 5.6, 7.0], "RPBE": [5.5, 7.1, 8.2], "range": [3.2, 2.7, 2.2], "range_without_RPBE": [1.4, 1.2, 1.0]}}, "backward": {"rev-vdW-DF2_zero_point_change_to_the_top_eV": 0.02, "rev-vdW-DF2_prefactor_over_the_top_at_300_°C_per_s": "2.6e+12", "log10_rate_constant_per_s": {"rev-vdW-DF2": [7.8, 8.6, 9.2], "r²SCAN+rVV10": [7.0, 7.9, 8.6], "optB88-vdW": [7.8, 8.6, 9.2], "RPBE": [8.1, 8.9, 9.4], "range": [1.1, 1.0, 0.8], "range_without_RPBE": [0.8, 0.7, 0.6]}}}, "in_rev-vdW-DF2": {"apart": {"BHN(C(CH3)(NCH3))(CH3)*": "B to 3 Ru; H to 1 Ru; N to 1 Ru; C to 1 Ru; N to 2 Ru", "BH*": "B to 3 Ru", "Me-amd*": "N to 2 Ru; N to 1 Ru"}, "along_the_path": {"before": {"eV_against_the_top_on_the_structures_mesh": -0.78, "parting_B1–N3_Å": 1.52, "bonded": "B to 3 Ru; H to 1 Ru; N to 1 Ru (×2)"}, "top": {"eV_against_the_top_on_the_structures_mesh": 0.0, "parting_B1–N3_Å": 2.07, "bonded": "B to 3 Ru; N to 1 Ru (×2)"}, "after": {"eV_against_the_top_on_the_structures_mesh": -0.49, "parting_B1–N3_Å": 3.04, "bonded": "B to 3 Ru; N to 2 Ru; N to 1 Ru"}}, "at_the_top": {"bonds_to_the_slab_Å": {"B1–Ru(s)": [2.09, 2.13, 2.23], "N3–Ru(s)": [2.1], "N13–Ru(s)": [2.09]}, "own_bonds_Å": {"B1–H2": 1.21, "N3–C4": 1.47, "N3–C8": 1.36, "C8–C9": 1.51, "C8–N13": 1.33, "N13–C14": 1.47}, "bader_charge_e": -0.28, "bader_charges_e": {"B1": 0.61, "N3": -1.08, "C4": 0.32, "C8": 1.0, "C9": 0.02, "N13": -1.09, "C14": 0.32}, "work_function_eV": {"clean": 5.3, "with_it": 3.92}, "d_band_centre_of_the_bonded_atoms_when_clean_eV": -1.46, "largest_move_of_a_slab_atom_Å": 0.12, "wavenumbers_cm-1": "250i 49 88 99 118 161 199 209 242 253 265 302 326 376 402 449 460 520 546 617 785 811 957 999 1018 1068 1077 1092 1121 1127 1332 1352 1365 1391 1401 1415 1417 1423 1435 1461 1479 2460 2868 2898 2925 2946 2957 2973 2985 3027 3069", "structure_Å": "B1 0.00 0.00 1.44; H2 -0.18 -0.44 2.55; N3 0.18 1.93 2.18; C4 -1.03 2.18 2.97; H5 -1.23 3.27 3.05; H6 -0.97 1.73 3.97; H7 -1.88 1.73 2.44; C8 1.38 2.09 2.80; C9 1.41 2.51 4.24; H10 2.36 2.97 4.51; H11 1.24 1.65 4.91; H12 0.62 3.24 4.44; N13 2.51 1.87 2.13; C14 3.76 1.87 2.90; H15 4.13 2.89 3.09; H16 4.54 1.35 2.31; H17 3.66 1.32 3.85; Ru(s) -1.48 -0.66 0.05; Ru(s) 1.41 -0.68 0.05; Ru(s) -0.03 1.78 0.09; Ru(s) 2.68 1.75 0.05"}}, "run_times": ["a search for a fragment's poses with the learned potential PET-MAD (81 atoms): 488 s on 16 vCPUs (AMD EPYC).", "a search for a step's saddles with the learned potential PET-MAD (81 atoms): 664 s on 16 vCPUs (AMD EPYC).", "rev-vdW-DF2 search for a saddle and its ends in our DFT code, with the learned potential PET-MAD choosing the steps (81 atoms): 595 s on 16 vCPUs (AMD EPYC).", "rev-vdW-DF2 relaxation of a slab in our DFT code (64 atoms): 29 s on 16 vCPUs (AMD EPYC).", "rev-vdW-DF2 single point on a slab in our DFT code, with a search for lower electronic states, 3 runs (64 to 81 atoms): 18 to 346 s each on 16 vCPUs (AMD EPYC).", "r²SCAN+rVV10 single point on a slab in our DFT code, with a search for lower electronic states, 2 runs (64 to 81 atoms): 115 to 159 s each on 16 vCPUs (AMD EPYC).", "optB88-vdW single point on a slab in our DFT code, with a search for lower electronic states, 2 runs (64 to 81 atoms): 35 to 62 s each on 16 vCPUs (AMD EPYC).", "RPBE single point on a slab in our DFT code, with a search for lower electronic states, 2 runs (64 to 81 atoms): 31 to 42 s each on 16 vCPUs (AMD EPYC).", "searches for saddles and their ends with a learned potential, and not DFT (81 atoms): 16 s on one shared H100.", "rev-vdW-DF2 force constants of an adsorbate by finite differences in our DFT code, 3 runs (81 atoms): 471 to 2,177 s each on 16 vCPUs (AMD EPYC, Intel Xeon)."]}